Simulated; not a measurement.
{"formula": "TmMo2SbO9", "space_group": "C2/c", "property": "band gap", "method": {"name": "HSE06, without phonons or spin–orbit coupling, but for the values that name the coupling", "program": "our DFT code"}, "notes": ["HSE06's band edges were sought on its k-mesh, at points where the ground state's bands lie at or near their edges, and where its own levels pointed to a narrower gap. So a place that symmetry doesn't fix is usually taken from those bands, and is only rough.", "Real 4f levels can lie within the gap, and absorb light below it.", "Coordinates of k are in the reciprocal axes of the conventional cell.", "The remaining notes are on the crystal's structure and ground state.", "Tm is calculated as trivalent, with its 4f electrons held in the core, so their moment and levels are left out. Its PAW file is pslibrary's, regenerated with an added f projector that was set by agreement with VASP.", "Tm's empty 4f level may really lie below the conduction band, and narrow the gap.", "The ground state's values with spin–orbit coupling are our DFT code's without it, plus the changes that VASP finds in r²SCAN, since our DFT code can't add it with our PAW files that hold 4f electrons in the core."], "values": {"band_gap_eV": 4.2, "gap_type": "indirect", "valence_top_at": "Γ", "conduction_bottom_at": "near k = (0.41, 0, 0.06)", "least_direct_gap_eV": 4.25, "least_direct_gap_at": "near k = (0.33, 0, 0.09)", "band_gap_with_spin_orbit_eV": 4.19, "least_direct_gap_with_spin_orbit_eV": 4.24}, "structure": {"cell": {"a": 12.823, "b": 13.967, "c": 10.618, "beta": 123.99}, "sites": [["Tm", "4e", 0, 0.1265, 0.25], ["Tm", "4e", 0, 0.6701, 0.25], ["Mo", "8f", 0.1527, 0.1071, 0.0262], ["Mo", "8f", 0.246, 0.1883, 0.6947], ["Sb", "8f", 0.1353, 0.4807, 0.5333], ["O", "8f", 0.0183, 0.4408, 0.6019], ["O", "8f", 0.0814, 0.0134, 0.898], ["O", "8f", 0.082, 0.2154, 0.931], ["O", "8f", 0.1151, 0.2632, 0.2693], ["O", "8f", 0.1311, 0.0889, 0.1749], ["O", "8f", 0.1399, 0.1662, 0.5008], ["O", "8f", 0.1779, 0.2704, 0.7539], ["O", "8f", 0.1864, 0.4084, 0.9215], ["O", "8f", 0.2163, 0.4245, 0.2034]], "relaxed_in": "r²SCAN", "starting_structure": "a calculated one from the Materials Project"}, "ground_state": {"method": "r²SCAN", "program": "our DFT code", "energy_above_hull_meV_per_atom": 0, "band_gap_eV": 3.42, "band_gap_with_spin_orbit_eV": 3.41, "magnetic_order_without_4f_moments": "none"}, "notes_on_the_results": {"notes": ["At their nearest, the two edges' k-points lie 0.27 Å⁻¹ apart.", "The gap with spin–orbit coupling is HSE06's, less the 0.01 eV that the coupling takes from the gap in VASP's r²SCAN on this structure. That is only an estimate. The least direct gap with it is estimated in the same way. The coupling can't be added in our DFT code, since our PAW files with 4f electrons in the core are only scalar-relativistic."], "on_the_method": {"known_error": "In our tests on 35 oxides of early transition metals to which it gave over 4 eV, HSE06's gap was always wider than the measured one, mostly an edge of absorption, by 1.0 eV on average."}}, "run_times": {"this_property": ["Our DFT code, HSE06 single point with band energies (52 atoms, 2×2×2 k-mesh, bands at 2 k-points): 5.1 min on 32 vCPUs (AMD EPYC)."]}}